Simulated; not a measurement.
{"formula": "MoPdPt", "space_group": "Pmmm", "property": "plasma frequency and Fermi velocity", "method": {"name": "r²SCAN", "program": "The DFT code and BoltzTraP2 26.3.1", "known_error": "In our tests on 28 metals, its plasma frequencies missed the measured ones by 13% in the median and were mostly too high, most of all in the magnets Fe and FeSn, at 1.7 and 2.6 times the measured."}, "notes": ["BoltzTraP2 interpolated the bands from 969 irreducible k-points. The sums over the Fermi surface are at 300 K, without spin–orbit coupling. The plasma frequency is Drude's, unscreened. All electrons are taken to have one mean free path λ, which isn't calculated. Correlations that make electrons heavier are left out."], "structure": {"cell": {"a": 2.753, "b": 3.945, "c": 8.257}, "sites": [["Mo", "1a", 0, 0, 0], ["Mo", "1h", 0.5, 0.5, 0.5], ["Pd", "2q", 0, 0, 0.337], ["Pt", "2t", 0.5, 0.5, 0.166]], "relaxed_in": "r²SCAN", "starting_structure": "a calculated one from the Open Quantum Materials Database"}, "values": {"plasma_frequency_eV": 5.5, "rms_fermi_velocity_1e5_m_per_s": 5.27, "resistivity_times_mean_free_path_1e-16_ohm_m2": 9.25, "lowest_plasma_frequency_eV": 3.91, "highest_plasma_frequency_eV": 7.1, "resistivity_times_mean_free_path_along_best_axis_1e-16_ohm_m2": 5.83, "resistivity_times_mean_free_path_along_worst_axis_1e-16_ohm_m2": 17.8}, "ground_state": {"method": "r²SCAN", "program": "dft", "energy_above_hull_meV_per_atom": 8, "magnetic_order": "none"}, "notes_on_the_results": {"notes": ["The plasma frequency is 7.10 eV along a, 4.99 along b and 3.91 along c, with a root mean square of 5.50. On their own k-mesh, these sums have 0.62 states per eV and atom at the Fermi level.", "The resistivity times λ is 5.83 × 10⁻¹⁶ Ω m² along a, 10.4 along b and 17.8 along c, with a harmonic mean of 9.25.", "The remaining notes are on the crystal's structure and ground state.", "The crystal lies 8 meV per atom above another structure of this formula, one from OQMD in space group Imm2."]}, "run_times": {"this_property": ["r²SCAN single point with band energies, 3 runs (6 atoms, 480 k-points): from 29 s (bands at 153 k-points) to 42 s (bands at 320 k-points) on 4 vCPUs (Intel Xeon), summing to 1.7 min.", "r²SCAN single point with band energies, 2 runs (6 atoms, 480 k-points): 9 s (bands at 392 k-points) and 20 s (bands at 969 k-points) on 16 vCPUs (Intel Xeon).", "BoltzTraP2, band interpolation and Boltzmann transport, 3 runs (6 atoms, 9 bands): from 12 s (392 irreducible k-points) to 13 s (153 irreducible k-points) on 4 vCPUs (AMD EPYC), summing to 37 s.", "Together these used 17 vCPU-minutes."]}}